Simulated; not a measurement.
{"formula": "Cu3GaV4O14", "space_group": "P1", "property": "magnetic moments under pressure", "method": {"name": "r²SCAN+U (U = 1 eV on V), from cells of slightly less and more volume with the shape and atoms relaxed, at 0 K", "program": "dft", "known_error": "In our tests of r²SCAN on three strongly magnetic metals, the net moment's fall with pressure was within 12% of the measured one in two of them, but three times too small in YFe₂, and in 29 crystals whose d ln m/d ln V was 1 or more, another meta-GGA found no magnetic order in half, and typically differed by a factor of two in the rest."}, "notes": ["The remaining notes are on the crystal's structure and ground state.", "r²SCAN binds monovalent Cu in oxides too weakly against divalent Cu and the metal, by about 0.1 eV for each Cu atom in our test against measurement. So it makes Cu₂O unstable against CuO and Cu, though the real one is stable.", "r²SCAN+U can choose the wrong magnetic order, or give one to a crystal that really has none."], "caution": "The crystal's structure or ground state is in some doubt; see the notes after the results.", "structure": {"cell": {"a": 5.477, "b": 5.555, "c": 10.065, "alpha": 104.14, "beta": 102.86, "gamma": 94.17}, "sites": [["Cu", "1a", 0, 0, 0], ["Cu", "1a", 0.1589, 0.867, 0.5048], ["Cu", "1a", 0.634, 0.6257, 0.5343], ["Ga", "1a", 0.801, 0.495, 0.0376], ["V", "1a", 0.3884, 0.7614, 0.221], ["V", "1a", 0.3914, 0.7104, 0.8055], ["V", "1a", 0.8562, 0.2403, 0.3058], ["V", "1a", 0.9061, 0.2364, 0.7251], ["O", "1a", 0.0563, 0.0823, 0.387], ["O", "1a", 0.0854, 0.7495, 0.1135], ["O", "1a", 0.249, 0.9233, 0.8932], ["O", "1a", 0.2063, 0.4161, 0.7661], ["O", "1a", 0.3764, 0.7093, 0.3784], ["O", "1a", 0.4126, 0.7769, 0.6486], ["O", "1a", 0.5471, 0.061, 0.2522], ["O", "1a", 0.5445, 0.548, 0.1339], ["O", "1a", 0.683, 0.7003, 0.9135], ["O", "1a", 0.6929, 0.3711, 0.6353], ["O", "1a", 0.8575, 0.5237, 0.4155], ["O", "1a", 0.8356, 0.2249, 0.8885], ["O", "1a", 0.9205, 0.9495, 0.623], ["O", "1a", 0.9429, 0.2753, 0.1531]], "relaxed_in": "r²SCAN+U (U = 1 eV on V)", "starting_structure": "a guess, made by putting other elements into another crystal's structure, and relaxing or resizing it with learned potentials"}, "values": {"log_moment_slope_with_log_volume": null, "hydrostatic_bulk_modulus_GPa": null}, "ground_state": {"method": "r²SCAN+U", "program": "dft", "energy_above_hull_meV_per_atom": 3, "magnetic_order": "ferromagnetic"}, "notes_on_the_results": {"notes": ["Under pressure the structure rearranges, with atoms moving by up to 0.15 Å, so the numbers that follow may be far off, and don't count as results. With 2% less and more volume (steps of 0.02 in ln V), and the shape and atoms relaxed, in the same magnetic order, the pressure changes by +1.02 and −1.12 GPa, which is a bulk modulus of 53.3 GPa. Each 1% of volume changes a by 0.44%, b by 0.30% and c by 0.17%, and the angles too. The integral of the spin density's size, which is 0.12 μB per atom, changes by −0.03% when squeezed and by −0.13% when stretched, so d ln m/d ln V is −0.03. The net moment doesn't change.", "The remaining notes are on the crystal's structure and ground state.", "The crystal comes out as a metal with its U, which suits insulators: a U favours moments, and an order of charges or orbitals that would open a gap can be missed."]}, "run_times": {"this_property": ["r²SCAN+U relaxation in a fixed cell, 11 runs (22 atoms, 396 k-points, spin-polarised): from 4.7 min to 8.1 min (both of those: 5 steps) on 16 vCPUs (AMD EPYC), summing to 66 min."]}}